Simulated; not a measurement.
{"material": "amorphous Ge₂₈Sb₁₇Se₅₅", "nominal_atomic_percent": {"Ge": 28.0, "Sb": 17.0, "Se": 55.0}, "how_its_cells_were_made": "A learned potential (a NEP) cooled 6 melts of about 100 atoms (starting temperature 1200 K) at 0.7 K/ps, under 0.3 GPa, and another, PET-MAD, annealed them. VASP, in r²SCAN+rVV10 without spin, then relaxed each glass's atoms and volume at 0 K. The melts were cooled under a load, which was chosen to bring six trial glasses near their measured densities. So fast a quench leaves more disorder than a real glass has, and the composition may really crystallise or unmix.", "cell": "Number 3 of 6. One cell's values scatter about the glass's.", "atoms_in_the_cell": {"Ge": 27, "Sb": 16, "Se": 53}, "structure": {"method": "A learned potential's quench, last relaxed in r²SCAN+rVV10 by our DFT code.", "cubic_cell_side_angstrom": 14.076, "positions_angstrom": {"Ge": [[11.91, 11.77, 12.35], [6.33, 1.48, 10.24], [13.73, 2.92, 4.12], [8.35, 1.85, 6.41], [9.96, 0.16, 9.06], [8.45, 4.65, 13.82], [3.4, 7.07, 3.93], [9.7, 10.61, 4.63], [1.03, 4.04, 6.96], [12.84, 0.12, 10.96], [12.54, 10.7, 6.07], [0.14, 12.62, 5.98], [11.13, 7.11, 13.1], [3.91, 12.13, 12.46], [1.32, 8.85, 5.27], [4.78, 2.32, 12.63], [7.51, 6.76, 11.22], [0.69, 0.8, 9.27], [8.21, 7.6, 5.67], [7.09, 8.4, 13.29], [4.28, 9.15, 1.17], [2.13, 4.38, 12.09], [6.43, 9.01, 8.75], [0.85, 10.48, 13.65], [3.05, 1.74, 8.93], [11.84, 4.77, 1.45], [9.19, 1.29, 12.22]], "Sb": [[11.54, 6.83, 4.26], [13.28, 0.44, 0.57], [8.62, 4.94, 7.71], [3.7, 2.83, 6.51], [1.59, 6.93, 12.95], [5.25, 0.47, 5.51], [12.01, 0.8, 4.46], [6.65, 12.22, 13.37], [2.77, 8.68, 9.34], [6.32, 5.95, 2.31], [13.1, 5.13, 10.13], [9.32, 12.98, 1.86], [10.29, 9.32, 10.23], [2.17, 0.47, 0.64], [0.45, 10.57, 9.43], [1.78, 1.26, 5.03]], "Se": [[10.37, 1.24, 2.52], [8.07, 13.75, 10.54], [3.87, 3.57, 10.5], [9.07, 13.76, 6.9], [8.8, 6.93, 0.42], [6.87, 2.76, 8.07], [7.05, 5.56, 5.65], [2.95, 7.36, 6.25], [5.05, 8.69, 3.47], [11.78, 12.76, 9.17], [10.42, 13.58, 13.3], [10.34, 4.73, 3.28], [8.96, 8.49, 3.61], [10.43, 9.62, 12.88], [7.83, 10.17, 10.28], [7.12, 1.92, 4.42], [13.59, 5.09, 5.21], [7.53, 4.36, 11.65], [6.94, 9.42, 6.48], [1.15, 5.6, 8.83], [12.58, 7.0, 1.12], [1.47, 12.67, 8.12], [11.87, 10.79, 3.72], [10.29, 10.57, 6.93], [13.95, 13.86, 3.0], [4.56, 10.49, 9.03], [3.03, 0.44, 12.24], [13.0, 11.81, 0.51], [10.72, 3.84, 13.6], [0.97, 11.89, 11.57], [10.32, 6.98, 6.68], [3.8, 0.8, 3.4], [3.23, 8.6, 11.91], [9.79, 6.81, 10.23], [6.04, 6.73, 9.23], [1.3, 7.84, 3.09], [7.12, 0.02, 1.01], [13.84, 3.47, 1.74], [2.68, 11.89, 0.65], [1.75, 11.14, 4.84], [5.21, 6.88, 0.08], [13.48, 8.5, 6.6], [13.61, 7.44, 11.4], [10.91, 1.96, 10.33], [8.09, 12.26, 4.2], [13.58, 2.16, 7.66], [3.05, 3.52, 0.01], [4.07, 4.93, 3.24], [4.66, 14.07, 9.26], [6.45, 10.39, 1.15], [14.03, 3.4, 11.84], [7.04, 3.61, 1.3], [10.22, 3.26, 6.52]]}}, "density": {"method": "The volume that VASP's r²SCAN+rVV10 gave after the learned potential's quench.", "known_error": "It was about 4% under the measured density in 32 chalcogenide glasses and films.", "g_per_cm3": 4.82}, "thermal_conductivity": {"method": "Calculated by the harmonic theory of Allen and Feldman, in r²SCAN+rVV10 without spin, by our plane-wave PAW DFT code. That relaxed the cell's atoms again at its volume, to 0.003 eV/Å, and found its force constants by perturbation theory, at 300 eV and Γ. They were interpolated to 4×4×4 wavevectors, with the long-ranged forces of the Born charges. A mode's diffusivity sums its couplings to the others by the heat flux, and we gave that sum's delta function a Gaussian's standard deviation of 0.39 meV, which is four spacings of the lower half of the modes. The modes have Bose–Einstein statistics, and the structure is frozen at every temperature. Anharmonicity, the long free paths of sound waves, any electrons' heat and a film's interfaces are left out.", "known_error": "It usually reads low, and it failed its check on changes. For about 35 chalcogenide glasses and films at room temperature, it gave a median of about 0.75 of the measured value, and 0.6 to 1.15 for eight in ten. Most bulk selenides read about 0.7, as did Ge₂Sb₂Te₅, the best-measured film, while one laboratory's films and two Te-rich glasses mostly read high. It followed the changes among bulk Ge–Ga–Se glasses, but among like tellurides it did worse than assuming none. Other temperatures are unchecked, and many such glasses soften or crystallise below 600 K.", "at_300_k_w_per_m_k": 0.162, "along_x_y_and_z_at_300_k_w_per_m_k": [0.171, 0.144, 0.173], "by_temperature_w_per_m_k": {"100 K": 0.146, "150 K": 0.155, "200 K": 0.159, "250 K": 0.161, "300 K": 0.162, "400 K": 0.164, "500 K": 0.164, "600 K": 0.164}}, "dielectric_response": {"method": "Perturbation theory in r²SCAN+rVV10 by our DFT code, on one shifted k-point, with the ions' part from the harmonic modes at Γ. One soft mode can dominate that part in a cell.", "known_error": "These weren't checked against measurements, and defect levels in a quenched cell's gap can inflate them. In 99 chalcogenide cells the electronic constant was a median 6% above that of a method in VASP, and the static one 9%. In this cell, the program warned that the k-points may be too few for this response.", "electronic_dielectric_constant": 10.2, "static_dielectric_constant": 19.1, "mean_born_charges_e": {"Ge": 2.24, "Sb": 2.19, "Se": -1.8}}, "run_times": ["r²SCAN+rVV10 relaxation, perturbation theory with a field and Allen–Feldman sums in our DFT code (96 atoms): 963 s on 16 vCPUs (AMD EPYC)."]}